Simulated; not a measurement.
{"formula": "K2TlGdI6", "space_group": "C2", "property": "refractive index and optical absorption", "method": {"name": "r²SCAN+rVV10 by independent particles, moved to HSE06's gap, without excitons, local fields, phonons or spin–orbit coupling", "program": "dft", "known_error": "We have no test on magnets, and in our tests on 54 other crystals with direct gaps over 1.2 eV, it missed the refractive index measured below the gap by 3% on average."}, "notes": ["In a magnet one shift for all transitions is crude, and those within an ion's own shell, which colour many such crystals, are missing. If p, d or f levels of Tl and I form a band edge, spin–orbit coupling mixes them, which can brighten a weak or forbidden transition, though not one that parity forbids, and can shrink the spread between polarisations. r²SCAN+rVV10 misplaces the f levels of Gd, so the transitions from or to them are unreliable.", "Spin–orbit coupling, which is left out, narrows the band gap by an estimated 0.37 eV, and may move the onsets by as much.", "The onsets share the error of HSE06's gap. In our tests on ten halides of Tl or Pb, HSE06 without spin–orbit coupling missed the measured gap by 0.3 eV on average, either way.", "Coordinates of k are in the reciprocal axes of the conventional cell.", "The remaining notes are on the crystal's structure and ground state.", "Without spin–orbit coupling, the gap in r²SCAN+rVV10 of a halide of Tl or Pb is typically about 10% too narrow.", "With spin–orbit coupling a gap in r²SCAN+rVV10 is usually too narrow, so it needn't be nearer the real one than the gap without.", "r²SCAN+rVV10 can choose the wrong magnetic order, or give one to a crystal that really has none."], "caution": "The crystal's structure or ground state is in some doubt; see the notes after the results.", "values": {"refractive_index_at_long_wavelengths": 1.86, "electronic_permittivity": 3.46, "refractive_index_at_589_nm": 1.91, "refractive_index_at_589_nm_by_polarisation": {"nearly perpendicular to the bc plane": 1.9, "at 8° from c": 1.91, "along b": 1.92}, "birefringence_at_long_wavelengths": 0.022, "birefringence_at_589_nm": 0.026, "abbe_number": 24, "onset_of_direct_absorption_at_1_per_μm_eV": 4.11, "onset_above_band_gap_eV": 0.18, "onset_of_direct_absorption_at_10_per_μm_eV": 5.04, "direct_absorption_at_589_nm_per_μm": 0, "efficiency_of_an_ideal_solar_cell_0.5_μm_thick_by_direct_absorption_percent": 0.0}, "structure": {"cell": {"a": 8.471, "b": 14.512, "c": 8.024, "beta": 111.75}, "sites": [["K", "2a", 0, 0, 0], ["K", "2a", 0, 0.3334, 0], ["Tl", "2b", 0, 0.8435, 0.5], ["Gd", "2a", 0, 0.665, 0], ["I", "4c", 0.2112, 0.6651, 0.7604], ["I", "4c", 0.2363, 0.813, 0.2398], ["I", "4c", 0.2326, 0.5185, 0.2441]], "relaxed_in": "r²SCAN+rVV10", "starting_structure": "a calculated one, made by putting other elements into a structure from the Materials Project or the Crystallography Open Database and relaxing it with the learned potential PET-OMat"}, "ground_state": {"method": "r²SCAN+rVV10", "program": "dft", "energy_above_hull_meV_per_atom": 43, "magnetic_order": "ferromagnetic", "kind_of_order_is_decided_in_this_method": false}, "notes_on_the_results": {"notes": ["Every transition is moved up by 1.43 eV, which makes the least direct gap 3.99 eV, as in HSE06. The band gap in HSE06 is 3.93 eV, and without phonons nothing is absorbed between the two.", "The transition across r²SCAN+rVV10's least direct gap, at a point near k = (0.37, 0, 0.21), is forbidden or nearly so: its Kane energy 2|p|²/m is under 0.01 eV. The first transition at that point whose mean Kane energy is 1 eV or more lies 1.65 eV higher.", "Some polarisation reaches 1 per μm at 4.09 eV, and at 4.38 eV all of them do, a spread of 0.29 eV. The first polarisation lies along b and the last at 34° from a, 90° apart. In between, the strongest absorption falls back to 0.55 per μm, at 4.31 eV.", "Up to 11 eV, the mean ε₂, smoothed by 0.1 eV, has peaks of 0.39 at 4.5 eV, 6.8 at 6.4 eV and 4.4 at 8.8 eV.", "The remaining notes are on the crystal's structure and ground state.", "The magnetic order is undecided, since the lowest states are too close to rank with confidence. The spins lie 8.0 Å or more apart and hardly couple, so they would be paramagnetic at all but the lowest temperatures."]}, "run_times": {"this_property": ["HSE06 single point with band energies (10 atoms, 3×3×3 k-mesh, bands at 7 k-points, spin-polarised): 2.3 min on 16 vCPUs (Intel Xeon).", "r²SCAN+rVV10 single point with independent-particle optics (10 atoms, 96 k-points, 48-point k-mesh for the optics, 166 bands, k·p interpolation between the k-points, spin-polarised): 2.8 min on 16 vCPUs (Intel Xeon).", "r²SCAN+rVV10 single point with independent-particle optics (10 atoms, 96 k-points, 1 k-point for the optics, 41 empty bands, spin-polarised): 81 s on 16 vCPUs (AMD EPYC).", "Together these used 1.7 vCPU-hours."]}}